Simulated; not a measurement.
{"formula": "CrPaSiO6", "space_group": "P-31c", "property": "refractive index and optical absorption", "method": {"name": "r²SCAN+U by independent particles, moved to HSE06's gap, without excitons, local fields, phonons or spin–orbit coupling", "program": "dft", "known_error": "We have no test on magnets, and in our tests on 54 other crystals with direct gaps over 1.2 eV, it missed the refractive index measured below the gap by 3% on average."}, "notes": ["In a magnet one shift for all transitions is crude, and those within an ion's own shell, which colour many such crystals, are missing. If p, d or f levels of Pa form a band edge, spin–orbit coupling mixes them, which can brighten a weak or forbidden transition, though not one that parity forbids, and can shrink the spread between polarisations. r²SCAN+U misplaces the f levels of Pa, so the transitions from or to them are unreliable.", "The onsets share the error of HSE06's gap. In our tests on 44 magnetic insulators of 3d metals, HSE06 missed the measured gap, mostly an edge of absorption, by 0.7 eV on average, and was usually too wide.", "Coordinates of k are in the reciprocal axes of the conventional cell.", "The remaining notes are on the crystal's structure and ground state.", "Few compounds of Pa have been made, so a missing competing phase is likelier than usual.", "In our tests on oxides, the gap in r²SCAN with a U missed measured ones by 0.5 eV on average, and was about as often too wide as too narrow.", "r²SCAN+U can choose the wrong magnetic order, or give one to a crystal that really has none."], "structure": {"cell": {"a": 5.149, "c": 8.323}, "sites": [["Cr", "2b", 0, 0, 0], ["Pa", "2c", "1/3", "2/3", 0.25], ["Si", "2d", "2/3", "1/3", 0.25], ["O", "12i", 0.0553, 0.365, 0.6285]], "relaxed_in": "r²SCAN+U (U = 1 eV on Cr)", "starting_structure": "a calculated one from the Alexandria database"}, "values": {"refractive_index_at_long_wavelengths": 2.12, "electronic_permittivity": 4.51, "refractive_index_at_589_nm": 2.18, "refractive_index_at_589_nm_by_polarisation": {"across c": 2.23, "along c": 2.06}, "birefringence_at_long_wavelengths": 0.159, "birefringence_at_589_nm": 0.169, "abbe_number": 29, "onset_of_direct_absorption_at_1_per_μm_eV": 4.03, "onset_above_band_gap_eV": 0.15, "onset_of_direct_absorption_at_10_per_μm_eV": 4.77, "direct_absorption_at_589_nm_per_μm": 0, "efficiency_of_an_ideal_solar_cell_0.5_μm_thick_by_direct_absorption_percent": 0.0}, "ground_state": {"method": "r²SCAN+U", "program": "dft", "energy_above_hull_meV_per_atom": 321, "magnetic_order": "antiferromagnetic"}, "notes_on_the_results": {"notes": ["Every transition is moved up by 1.38 eV, which makes the least direct gap 4.03 eV, as in HSE06. The band gap in HSE06 is 3.88 eV, and without phonons nothing is absorbed between the two.", "The transition across r²SCAN+U's least direct gap, at a point near k = (0.6, −0.19, 0.16), is weak: its Kane energy 2|p|²/m is 0.03 eV, as a mean over polarisations (0.04 across c and 0.00 along c). No transition at that point up to 3.0 eV higher has a mean Kane energy of 1 eV.", "Some polarisation reaches 1 per μm at 4.03 eV, and at 4.44 eV all of them do, a spread of 0.41 eV. By axis, it is first reached at 4.03 eV across c and 4.44 eV along c. In between, the strongest absorption falls back to 1.6 per μm, at 4.42 eV.", "Up to 11 eV, the mean ε₂, smoothed by 0.1 eV, has a peak of 5.4 at 7.4 eV."]}, "run_times": {"this_property": ["HSE06 single point with band energies (18 atoms, 48 k-points, bands at 4 k-points, spin-polarised): 2.1 min on 16 vCPUs (Intel Xeon).", "r²SCAN+U single point with independent-particle optics, 2 runs (18 atoms, 245 k-points, spin-polarised): 26 s (1 k-point for the optics, 61 empty bands) and 6.8 min (80 empty bands, k·p interpolation between the k-points) on 16 vCPUs.", "Together these used 2.5 vCPU-hours."]}}